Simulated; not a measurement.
{"formula": "Pd7PtCu4", "space_group": "P-1", "property": "orbital make-up of the electronic states", "method": {"name": "r²SCAN, with Löwdin's projections of the states", "program": "our DFT code", "known_error": "In our tests on 61 crystals, our DFT code and VASP agreed within 0.05 eV on a centre and 1 point on a share nine times in ten, but another choice of orbitals often changes a share by 10 to 60% of itself, and typically moves a centre by 0.1 eV, or by 0.3 for an early metal's d and 0.7 for a metal's p."}, "notes": ["Our DFT code projects the states on free atoms' orbitals, made orthogonal by Löwdin's method, and our own script averages over energy, so counts and shares are approximate.", "A shell's centre is the mean energy of the middle 80% of its filled states, over all its element's atoms, and its marks are the means around their 10% and 90% points. Its count includes its share of the bonds, so a formally empty shell has one too.", "Energies are from the Fermi level, and states are counted down to −12 eV. A shell may have gaps between its marks, so its centre is a mean and needn't be a level. Weight in a distant band can pull a mark far out, and the centre too.", "Densities of states are of both spins, and are converged to about 5%, except beside narrow peaks and in dips. Those at the Fermi level are averaged over about 0.1 eV, so beside a steep edge they take in its tail.", "The rest of the states lies in shells that aren't named, such as most elements' outer s, or in no orbital, as between the atoms. Most metals' empty p shells aren't projected on, so their neighbours' counts and shares take in part of that weight.", "These states are calculated without spin–orbit coupling, which would split Pt 5d."], "structure": {"cell": {"a": 4.706, "b": 5.38, "c": 7.112, "alpha": 78.94, "beta": 71.4, "gamma": 89.84}, "sites": [["Pd", "1a", 0, 0, 0], ["Pd", "2i", 0.1714, 0.4148, 0.3425], ["Pd", "2i", 0.3283, 0.8371, 0.6581], ["Pd", "2i", 0.4987, 0.2486, 0.9974], ["Pt", "1c", 0, 0.5, 0], ["Cu", "2i", 0.1668, 0.9156, 0.3346], ["Cu", "2i", 0.3334, 0.3333, 0.6665]], "relaxed_in": "r²SCAN", "starting_structure": "a calculated one from the Alexandria database"}, "values": {"filled_shells": {"Pd 4d": {"electrons_per_atom": 9.4, "centre_eV": -2.61, "lower_mark_eV": -4.8, "upper_mark_eV": -0.5}, "Pt 5d": {"electrons_per_atom": 9.0, "centre_eV": -3.05, "lower_mark_eV": -5.2, "upper_mark_eV": -0.5}, "Cu 3d": {"electrons_per_atom": 9.8, "centre_eV": -2.05, "lower_mark_eV": -3.7, "upper_mark_eV": -0.8}}, "states_at_the_fermi_level_per_eV_per_atom": 1.09, "mean_states_per_eV_per_atom_in_ranges_from_the_fermi_level": {"−1.5 to 0 eV": 1.9, "−0.3 to 0 eV": 1.41, "0 to 0.3 eV": 0.62, "0 to 1.5 eV": 0.34}, "shares_at_the_fermi_level_percent": {"Pd 4d": 66, "Pt 5d": 13, "Cu 3d": 12, "the rest": 9}, "states_at_the_fermi_level_per_eV_per_atom_of_its_element": {"Pd 4d": 1.23, "Pt 5d": 1.72, "Cu 3d": 0.4}}, "ground_state": {"method": "r²SCAN", "program": "our DFT code", "energy_above_hull_meV_per_atom": 23, "magnetic_order": "none"}, "notes_on_the_results": {"notes": ["Within 1.5 eV of the Fermi level the density of states, per eV and atom and averaged over about 0.1 eV, is highest (2.38) at the lower end of that range. Within 1.5 eV of the Fermi level it is lowest (0.25) at +0.60 eV."]}, "run_times": {"this_property": ["Our DFT code, r²SCAN single point with density of states (12 atoms, 336 k-points, 1,950-point k-mesh for the density of states): 1.8 min on 16 vCPUs (AMD EPYC)."]}}